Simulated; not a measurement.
{"series": "Core levels after adsorption of substituted benzenes on amorphous Al₂O₃ with 7.2 OH per nm²", "what_changes": "the substituent", "about": "These values are gathered from the members' own records, and the series may have further members that aren't given here. A pair of members is compared in the methods that have both. The methods disagree on it if two put it in opposite orders, each by more than any stated margin, and it's otherwise too close to tell if one is within that margin. Signs are counted likewise. A percentage is null where the mean size is within the margin. Agreement between methods doesn't show that they're right.", "quantities": [{"quantity": "shift of the named atom's line from the free molecule's, in eV", "methods_and_checks": ["Plane-wave PAW DFT in VASP 6.6.1, as the difference of total energies with and without a core hole, corrected on a surface for the hole's periodic images. Each functional takes the same structure, which r²SCAN+rVV10 in our DFT code relaxed, mostly from a learned potential's proposal. Each element's binding energies are tied to one measured line, so the functionals' agreement on their size shows little, and it's their changes between members that test them. The runs have a frozen core, and on our test molecules r²SCAN's 2p shifts of Al, Si, P and S were on average 6 to 7% larger than all-electron PySCF's, by up to 0.6 eV, and some metals' were off by as large a share or more. A small shift whose initial- and final-state parts nearly cancel can be off by a larger one. A member with unlike atoms of an element gives the sort that its note names. Unless the quantity names an element, that atom can be of another element from one member to the next, as the one that binds comes first. Outside metals each face has its own zero, its vacuum level, so a change of binding energy between faces includes that of their potentials, and spectra wouldn't show it as it stands. Members can differ in their site and coverage, and their own records have the known errors."], "members": [{"member": "aniline", "note": "1s of N in aniline, bonded to 2 H and C, and to Al of the surface; counted from free aniline's N bonded to 2 H and C", "r²SCAN": 0.88, "HSE06": 0.94, "PBEsol": 0.8}, {"member": "PhSH", "note": "2p3/2 of S in PhSH (which has no bond to the surface), bonded to H and C; counted from free PhSH's S bonded to H and C; its sort is unchecked against measurements", "r²SCAN": 0.11, "HSE06": 0.15, "PBEsol": 0.02}, {"member": "benzaldehyde", "note": "1s of O in benzaldehyde, bonded to C, and to Al of the surface; counted from free benzaldehyde's O bonded to C; its own record has a doubt; its sort is unchecked against measurements. Its energy was slow to settle, probably as electrons drifted into a level that the hole pulls down, so every functional's value may include some or all of that transfer. Its values, but for PBEsol's, are from a second start, which stops sooner, with less transfer of electrons, and where a transfer is real the first may be the better.", "HSE06": 0.61, "PBEsol": 0.43}]}, {"quantity": "C 1s binding energy from the clean face's vacuum level, in eV", "methods_and_checks": ["Plane-wave PAW DFT in VASP 6.6.1, as the difference of total energies with and without a core hole, corrected on a surface for the hole's periodic images. Each functional takes the same structure, which r²SCAN+rVV10 in our DFT code relaxed, mostly from a learned potential's proposal. Each element's binding energies are tied to one measured line, so the functionals' agreement on their size shows little, and it's their changes between members that test them. The runs have a frozen core, and on our test molecules r²SCAN's 2p shifts of Al, Si, P and S were on average 6 to 7% larger than all-electron PySCF's, by up to 0.6 eV, and some metals' were off by as large a share or more. A small shift whose initial- and final-state parts nearly cancel can be off by a larger one. A member with unlike atoms of an element gives the sort that its note names. Unless the quantity names an element, that atom can be of another element from one member to the next, as the one that binds comes first. Outside metals each face has its own zero, its vacuum level, so a change of binding energy between faces includes that of their potentials, and spectra wouldn't show it as it stands. Members can differ in their site and coverage, and their own records have the known errors."], "members": [{"member": "aniline", "note": "1s of C in aniline, bonded to 2 C and N", "r²SCAN": 291.52, "HSE06": 291.6, "PBEsol": 291.52}, {"member": "PhSH", "note": "1s of C in PhSH (which has no bond to the surface), bonded to 2 C and S; its sort is unchecked against measurements", "r²SCAN": 291.01, "HSE06": 291.09, "PBEsol": 291.03}], "agreement": {"margin": 0.1, "all methods": {"on_each_member's_sign": {"agree": 2, "disagree": 0}, "on_each_pair's_order": {"agree": 1, "disagree": 0}}, "HSE06 against r²SCAN": {"on_each_member's_sign": {"agree": 2, "disagree": 0}, "on_each_pair's_order": {"agree": 1, "disagree": 0}, "mean_difference": 0.08, "mean_absolute_difference_as_percent_of_the_mean_size": 0.0, "mean_absolute_difference_in_changes_between_members_as_percent_of_their_mean_size": 0.0}, "PBEsol against r²SCAN": {"on_each_member's_sign": {"agree": 2, "disagree": 0}, "on_each_pair's_order": {"agree": 1, "disagree": 0}, "mean_difference": 0.01, "mean_absolute_difference_as_percent_of_the_mean_size": 0.0, "mean_absolute_difference_in_changes_between_members_as_percent_of_their_mean_size": 3.9}}}, {"quantity": "shift from the substrate's own line, of a surface atom that the species has changed, in eV", "methods_and_checks": ["Plane-wave PAW DFT in VASP 6.6.1, as the difference of total energies with and without a core hole, corrected on a surface for the hole's periodic images. Each functional takes the same structure, which r²SCAN+rVV10 in our DFT code relaxed, mostly from a learned potential's proposal. Each element's binding energies are tied to one measured line, so the functionals' agreement on their size shows little, and it's their changes between members that test them. The runs have a frozen core, and on our test molecules r²SCAN's 2p shifts of Al, Si, P and S were on average 6 to 7% larger than all-electron PySCF's, by up to 0.6 eV, and some metals' were off by as large a share or more. A small shift whose initial- and final-state parts nearly cancel can be off by a larger one. A member with unlike atoms of an element gives the sort that its note names. Unless the quantity names an element, that atom can be of another element from one member to the next, as the one that binds comes first. Outside metals each face has its own zero, its vacuum level, so a change of binding energy between faces includes that of their potentials, and spectra wouldn't show it as it stands. Members can differ in their site and coverage, and their own records have the known errors."], "members": [{"member": "aniline", "note": "2p3/2 of surface Al bonded to 5 O, and to N of the species", "r²SCAN": 0.56, "HSE06": 0.57, "PBEsol": 0.53}, {"member": "benzaldehyde", "note": "2p3/2 of surface Al bonded to 5 O, and to O of the species; its sort is unchecked against measurements", "r²SCAN": 0.8, "HSE06": 0.81, "PBEsol": 0.76}], "agreement": {"margin": 0.1, "all methods": {"on_each_member's_sign": {"agree": 2, "disagree": 0}, "on_each_pair's_order": {"agree": 1, "disagree": 0}}, "HSE06 against r²SCAN": {"on_each_member's_sign": {"agree": 2, "disagree": 0}, "on_each_pair's_order": {"agree": 1, "disagree": 0}, "mean_difference": 0.01, "mean_absolute_difference_as_percent_of_the_mean_size": 1.5, "mean_absolute_difference_in_changes_between_members_as_percent_of_their_mean_size": 0.0}, "PBEsol against r²SCAN": {"on_each_member's_sign": {"agree": 2, "disagree": 0}, "on_each_pair's_order": {"agree": 1, "disagree": 0}, "mean_difference": -0.035, "mean_absolute_difference_as_percent_of_the_mean_size": 5.1, "mean_absolute_difference_in_changes_between_members_as_percent_of_their_mean_size": 4.2}}}]}